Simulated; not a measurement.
{"formula": "Cu2HfAl", "space_group": "Fm-3m", "property": "optical response and colour of a metal", "method": {"name": "r²SCAN", "program": "dft", "known_error": "In our tests on 21 metals, its reflectance near 633 nm missed the measured one by 4 percentage points in the median, but by 19 to 28 in copper, TiN and AuAl₂, and in an earlier test by 38 in VN."}, "notes": ["The spectrum is that of independent particles, without local fields or spin–orbit coupling. The free electrons' damping isn't calculated, but taken as 0.1 eV. The transitions between bands are smeared by 0.1 eV, and their lifetimes, which would smooth peaks and dips, are left out.", "A reflectance is a flat surface's at normal incidence, and the colour is that of its mirror reflection in daylight. They and ε are means over polarisations. The film is free-standing and has that mean ε, and the sunlight is AM1.5G. The sphere is far smaller than the wavelength, and a value for a range is a mean over photon energy. The dip is the lowest clear local minimum from 390 to 750 nm, and its place is only rough.", "r²SCAN puts the filled d bands of Cu too high, so any transitions from them begin too low, in a true metal by some tenths of an eV.", "The lowest plasmon is taken as the first energy at which ε₁ rises through zero with an ε₂ under 2, or under 5 if that zero is sharp. The strongest peak of energy loss can lie far higher. Over 8 eV ε₁ often grazes zero, so the plasmon can be many eV wide, and another zero could have counted. Its energy hasn't been tested against measurement."], "values": {"unscreened_plasma_energy_of_free_electrons_eV": 5.82, "lowest_plasmon_eV": 16.36, "interband_onset_eV": 0.48, "reflectance_percent": {"450 nm": 35, "550 nm": 49, "633 nm": 54, "650 nm": 54}, "permittivity_at_633_nm": {"ε1": -1.4, "ε2": 19}, "dip_in_reflectance": {"wavelength_nm": 440, "reflectance_percent": 34}, "interband_ε2": {"0.5 eV": 1.2, "0.75 eV": 4.6, "1 eV": 7.3, "1.25 eV": 13, "1.5 eV": 20, "2 eV": 18, "3 eV": 10, "5 eV": 11}, "plasmonic_quality_−ε1/ε2_at_633_nm": 0.07, "colour_CIELAB": {"L*": 75, "a*": 2, "b*": 15, "C*": 15}, "sunlight_absorbed_by_an_opaque_piece_percent": 47, "daylight_through_a_10_nm_film_percent": 32, "absorption_of_a_small_sphere_in_water_um2_per_um3": {"400 to 700 nm": 17, "700 to 1350 nm": 7.4}, "mean_interband_ε2_from_800_to_2500_nm": 9.4}, "structure": {"cell": {"a": 6.16}, "sites": [["Cu", "8c", 0.25, 0.25, 0.25], ["Hf", "4a", 0, 0, 0], ["Al", "4b", 0.5, 0.5, 0.5]], "relaxed_in": "r²SCAN", "starting_structure": "a calculated one from the Materials Project"}, "ground_state": {"method": "r²SCAN", "program": "dft", "energy_above_hull_meV_per_atom": 14, "magnetic_order": "none"}, "notes_on_the_results": {"notes": ["The mean ε₁ first rises through zero at 1.14 eV, but with an ε₂ of 12 that is too damped to count as a plasmon. The lowest zero that is sharp, or has little loss, is the plasmon at 16.36 eV.", "Up to 8 eV, the mean ε₂ of the transitions between bands has local peaks of 21 at 1.7 eV and 16 at 3.8 eV. It first reaches 1 at 0.48 eV. A clear window, in which it stays under 1 just above the plasmon, is looked for only where the plasmon lies under 5 eV.", "Between 0.5 and 5 eV, a small sphere of it in water absorbs with its most prominent peak at 2.56 eV, where its cross-section for each volume is 22 μm² per μm³ and ε is 1.6 + 9.9i. By 5 eV that cross-section has risen further, to 45. The sphere's plasmon needs ε₁ near −3.5 and a small ε₂."]}, "run_times": {"this_property": ["r²SCAN single point with independent-particle optics (4 atoms, 1,024 k-points, 24 empty bands): 89 s on 4 vCPUs (Intel Xeon)."]}}